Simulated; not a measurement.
{"formula": "LiBeAs", "space_group": "P4/nmm", "property": "band gap under pressure", "method": {"name": "r²SCAN, from cells of slightly less and more volume with the shape and atoms relaxed, at 0 K", "program": "dft", "known_error": "In our tests of r²SCAN on nine mostly stiff crystals without moments, the gap's dE/d ln V was on average 1.0 eV from the measured one and its dE/dP 7 meV per GPa, though a soft crystal's error per GPa can be many times that."}, "notes": ["The remaining notes are on the crystal's structure and ground state.", "The gap in r²SCAN is typically 20 to 30% too narrow, by our tests."], "caution": "Some of these results are doubtful; see the notes after them.", "values": {"gap_slope_with_pressure_meV_per_GPa": -8.4, "gap_slope_with_log_volume_eV": 0.47, "least_direct_gap_slope_with_log_volume_eV": -0.04, "hydrostatic_bulk_modulus_GPa": 56.1}, "structure": {"origin_choice": 2, "cell": {"a": 3.738, "c": 6.193}, "sites": [["Li", "2c", 0.25, 0.25, 0.3494], ["Be", "2a", 0.75, 0.25, 0], ["As", "2c", 0.25, 0.25, 0.7776]], "relaxed_in": "r²SCAN", "starting_structure": "a measured one from the Crystallography Open Database"}, "ground_state": {"method": "r²SCAN", "program": "dft", "energy_above_hull_meV_per_atom": 0, "band_gap_eV": 1.42, "magnetic_order": "none"}, "notes_on_the_results": {"notes": ["With 2% less and more volume (steps of 0.02 in ln V), and the shape and atoms relaxed, the pressure changes by +1.16 and −1.08 GPa, which is a bulk modulus of 56.1 GPa. Each 1% of volume changes a by 0.29% and c by 0.43%.", "The r²SCAN gap changes by −9 meV when squeezed and by +10 meV when stretched, so dE/d ln V is 0.47 eV and dE/dP is −8.4 meV per GPa.", "The least direct gap changes by +1 meV when squeezed and by −1 meV when stretched, so its dE/d ln V is −0.04 eV and its dE/dP is 0.7 meV per GPa.", "A slope of under 1 eV in the volume is within the method's error, so even its sign is unsure.", "The remaining notes are on the crystal's structure and ground state.", "Learned potentials relaxed some other structures of this formula and put them higher, and DFT didn't calculate them, so one may still be lower."]}, "run_times": {"this_property": ["r²SCAN relaxation in a fixed cell, 5 runs (6 atoms, 392 k-points): from 7 s (1 step) to 10 s (3 steps) on 4 vCPUs (AMD EPYC), summing to 41 s.", "r²SCAN single point with band energies, 3 runs (6 atoms, 100 k-points): from 4 s (bands at 47 k-points) to 8 s (bands at 45 k-points) on 4 vCPUs (AMD EPYC), summing to 18 s.", "Together these used 3.9 vCPU-minutes."]}}